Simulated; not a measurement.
{"formula": "Cd4BeS5", "space_group": "I-4", "property": "surface energy and band edges", "of": {"face": "(1 0 0)", "termination": "Cd, with S at 0.28 Å beneath it as cut"}, "method": {"name": "r²SCAN on a slab, with HSE06 for the band edges that are marked so", "program": "dft", "known_error": "In our tests on ten faces, ionisation energies were on average 0.4 eV off in HSE06 and 0.8 in r²SCAN, and up to 1.1 and 1.7 too low (MgO), and seven faces' affinities 0.3 and 0.4 eV off on average, and up to 0.9 and 1.2; the surface energy is untested."}, "notes": ["The band edges are the crystal's own, and leave out the face's states in the gap.", "The cut breaks 11.8 Cd–S (2.54 to 2.55 Å) bonds per nm², for the two new faces together.", "The slab is bare and stoichiometric. A learned potential (PET-OMat) chose its cut and starting positions, from which r²SCAN relaxed it, with its middle held. A reconstruction may have been missed.", "The remaining notes are on the crystal's structure and ground state.", "The gap in r²SCAN is typically 20 to 30% too narrow, by our tests."], "caution": "Some of these results are doubtful; see the notes after them.", "values": {"surface_energy_J_per_m2": 0.76, "ionisation_energy_eV": 6.33, "electron_affinity_eV": 4.29, "ionisation_energy_hse06_eV": 6.7, "electron_affinity_hse06_eV": 4.1, "gap_at_face_eV": 1.82, "filled_surface_states_above_valence_top_eV": 0.22, "tensile_surface_stress_averaged_over_directions_N_per_m": 0.4, "outer_atoms_move_out_from_slab_middle_A": {"Cd": -0.93}}, "structure": {"cell": {"a": 8.922, "c": 5.691}, "sites": [["Cd", "8g", 0.1045, 0.2902, 0.4999], ["Be", "2a", 0, 0, 0], ["S", "2c", 0, 0.5, 0.25], ["S", "8g", 0.0837, 0.8217, 0.786]], "relaxed_in": "r²SCAN", "starting_structure": "a calculated one, made by putting other elements into a structure from the Materials Project or the Crystallography Open Database and relaxing it with the learned potential PET-OMat", "slab": {"atoms": 50, "thickness_A": 22.3, "surface_cell": {"a": 5.69, "b": 8.92, "gamma": 90.0}}}, "ground_state": {"method": "r²SCAN", "program": "dft", "energy_above_hull_meV_per_atom": 25, "magnetic_order": "none"}, "notes_on_the_results": {"notes": ["Relaxing moves Cd atoms by up to 2.3 Å, so the values are of a face that has rearranged, and may no longer end as it was cut.", "Another cut of this face gives 0.81 J/m²."]}, "run_times": {"this_property": ["The learned potential PET-OMat, first guess at the structure, which DFT may not use (10 atoms): 9 s on 4 vCPUs (Intel Xeon).", "The learned potential PET-OMat, screening and relaxations of candidate slabs, 4 runs (at most 128 atoms): from 51 s (1 face) to 8.1 min (15 faces) on 16 vCPUs, summing to 12 min.", "r²SCAN relaxation in a fixed cell, 8 runs (cell with vacuum): from 26 s (30 atoms, 6 k-points, 6 steps) to 69 s (90 atoms, 3 k-points, 5 steps) on 16 vCPUs (AMD EPYC), summing to 6.1 min.", "r²SCAN single point, 16 runs: from 19 s (60 atoms, 2 k-points, cell with vacuum) to 3.1 min (50 atoms, 64 k-points, cell with vacuum) on 16 vCPUs (AMD EPYC), summing to 16 min.", "r²SCAN single point, 6 runs: from 15 s (10 atoms, 72 k-points) to 41 s (30 atoms, 6 k-points, cell with vacuum) on 4 vCPUs (AMD EPYC), summing to 2.7 min.", "r²SCAN single point with band energies, 4 runs (cell with vacuum): from 94 s (50 atoms, 12 k-points, bands at 22 k-points) to 4.4 min (90 atoms, 6 k-points, bands at 17 k-points) on 16 vCPUs (AMD EPYC), summing to 11 min.", "r²SCAN single point with band energies (10 atoms, 45 k-points, bands at 1 k-point): 11 s on 4 vCPUs (AMD EPYC).", "HSE06 single point (10 atoms, 45 k-points): 15 s on 16 vCPUs (AMD EPYC).", "HSE06 single point, 4 runs (cell with vacuum): from 9.2 min (30 atoms, 6 k-points) to 23 min (60 atoms, 3 k-points) on 16 vCPUs (AMD EPYC), summing to 58 min.", "Together these used 28 vCPU-hours.", "These runs were for 6 cuts of its faces together."]}}